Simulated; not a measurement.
{"formula": "RbBr", "space_group": "Fm-3m", "property": "the cohesive energy, and the share of it that comes from correlation", "method": {"name": "AFQMC on cohesion, starting from the crystal as relaxed in r²SCAN+rVV10", "program": "Our DFT code; VASP 6.6.1", "as_run": ["Our DFT code calculated the energy by auxiliary-field quantum Monte Carlo (AFQMC) for the structure that r²SCAN+rVV10 relaxed, in a supercell of 8 atoms at one k-point, with a basis made from PBEsol's orbitals. VASP carried it to the infinite crystal by the random-phase approximation (RPA) on Hartree–Fock orbitals."], "by_quantity": ["cohesive energy: AFQMC"], "in_general": "Auxiliary-field quantum Monte Carlo (AFQMC), without a constraint, in a supercell of up to 168 electrons, carried to the infinite crystal by Hartree–Fock and the random-phase approximation (RPA). It leaves out vibrations and spin–orbit coupling. Our DFT code does the random walk, with harder atomic datasets than a ground state's, at their own cutoff. VASP gives Hartree–Fock and the RPA. Our own scripts choose the supercells, extrapolate in the basis and the k-mesh, and add the parts.", "caveats": ["The error is judged from tests against measurements, the walk's noise and the supercell's shape."]}, "notes": ["Our DFT code calculated the energy by auxiliary-field quantum Monte Carlo (AFQMC) for the structure that r²SCAN+rVV10 relaxed, in a supercell of 8 atoms at one k-point, with a basis made from PBEsol's orbitals. VASP carried it to the infinite crystal by the random-phase approximation (RPA) on Hartree–Fock orbitals.", "All of these leave out spin–orbit coupling, which lowers a free atom of Br. That would make a measured cohesive energy lower by up to 0.07 eV per atom, which the error doesn't include.", "The error is judged from tests against measurements, the walk's noise and the supercell's shape. Much of it cancels between two forms of one formula, whose corrections have differed by about 0.02 eV per atom in our runs. The walk had 182 orbitals, and was carried to a complete basis by walking with more for each electron in a cell of 2 atoms."], "caution": "Some of these results are doubtful; see the notes after them.", "values": {"cohesive_energy_by_AFQMC_in_eV_per_atom": 3.14, "correction_by_AFQMC_to_the_cohesive_energy_in_eV_per_atom": 0, "share_of_the_cohesive_energy_that_comes_from_correlation_in_%": 26}, "structure": {"cell": {"a": 6.847}, "sites": [["Rb", "4a", 0, 0, 0], ["Br", "4b", 0.5, 0.5, 0.5]], "relaxed_in": "r²SCAN+rVV10", "starting_structure": "a measured one from the Crystallography Open Database"}, "notes_on_the_results": {"notes": ["Cohesive energy by AFQMC: 3.14 ± 0.06 eV per atom, from free atoms that are calculated in the same way, without zero-point motion.", "r²SCAN+rVV10 itself gives 3.14 eV per atom, so the correction by AFQMC is 0.00 ± 0.06.", "That correction is no more than its error, so it doesn't settle whether the two methods disagree.", "On the same structure, Hartree–Fock gives 2.33 eV per atom, and with the RPA's correlation on its orbitals it gives 2.98. The walk adds 0.16 to that, since the RPA overstates the free atoms' correlation more than the crystal's. So correlation gives 26 ± 1% of the cohesive energy."], "on_the_method": {"uncertainty_of_the_calculation": {"cohesive energy": "0.06 eV per atom"}}}, "run_times": {"this_calculation": ["Our DFT code, PBEsol ground state (2 atoms, 4×4×4 k-mesh): 1 s on 4 vCPUs (Intel Xeon).", "Our DFT code, free-projection AFQMC energy with its PBEsol orbitals (8 atoms, 1 k-point, 56 correlated electrons, 182 orbitals, statistical error of 0.6 meV per atom): 5.2 min on 32 vCPUs (Intel Xeon).", "Our DFT code, free-projection AFQMC energy with its PBEsol orbitals, 3 runs (2 atoms, 1 k-point, 14 correlated electrons): from 14 s (46 orbitals, statistical error of 0.8 meV per atom) to 5.2 min (161 orbitals, statistical error of 1.1 meV per atom) on 16 vCPUs (Intel Xeon), summing to 6.2 min."]}}